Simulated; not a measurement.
{"formula": "La4As2S9", "space_group": "Pbcn", "property": "refractive index and optical absorption", "method": {"name": "r²SCAN+rVV10 by independent particles, moved to HSE06's gap, without excitons, local fields, phonons or spin–orbit coupling", "program": "dft", "known_error": "In our tests on 54 crystals with direct gaps over 1.2 eV, it missed the refractive index measured below the gap by 3% on average, while Abbe numbers were about a quarter too high, and absorption near the edge was often only half the measured."}, "notes": ["r²SCAN+rVV10 misplaces the f levels of La, so the transitions from or to them are unreliable.", "The onsets share the error of HSE06's gap. In our tests on 150 semiconductors to which it gave 1 to 4 eV, HSE06 missed the measured gap by 0.3 eV on average, and was up to about 1 eV too narrow in ionic ones.", "The remaining notes are on the crystal's structure and ground state.", "The gap in r²SCAN+rVV10 is typically 20 to 30% too narrow, by our tests."], "structure": {"cell": {"a": 29.626, "b": 7.102, "c": 7.155}, "sites": [["La", "8d", 0.0565, 0.2048, 0.0435], ["La", "8d", 0.2066, 0.2941, 0.3156], ["As", "8d", 0.0956, 0.3048, 0.5694], ["S", "4c", 0, 0.9382, 0.25], ["S", "8d", 0.0405, 0.4158, 0.3852], ["S", "8d", 0.1196, 0.0758, 0.369], ["S", "8d", 0.1429, 0.4492, 0.0185], ["S", "8d", 0.2361, 0.0006, 0.0672]], "relaxed_in": "r²SCAN+rVV10", "starting_structure": "a guess, made by putting other elements into another crystal's structure, and relaxing or resizing it with learned potentials"}, "values": {"refractive_index_at_long_wavelengths": 2.55, "electronic_permittivity": 6.5, "refractive_index_at_589_nm": 2.72, "refractive_index_at_589_nm_by_polarisation": {"along a": 2.7, "along b": 2.76, "along c": 2.7}, "birefringence_at_long_wavelengths": 0.062, "birefringence_at_589_nm": 0.059, "abbe_number": 11, "onset_of_direct_absorption_at_1_per_μm_eV": 3.1, "onset_above_band_gap_eV": 0.22, "onset_of_direct_absorption_at_10_per_μm_eV": 3.41, "direct_absorption_at_589_nm_per_μm": 0, "efficiency_of_an_ideal_solar_cell_0.5_μm_thick_by_direct_absorption_percent": 3.5}, "ground_state": {"method": "r²SCAN+rVV10", "program": "dft", "energy_above_hull_meV_per_atom": 0, "magnetic_order": "none"}, "notes_on_the_results": {"notes": ["Every transition is moved up by 0.61 eV, which makes the least direct gap 2.88 eV, as in HSE06. That is also its band gap.", "The transition across r²SCAN+rVV10's least direct gap, at Γ, is forbidden or nearly so: its Kane energy 2|p|²/m is under 0.01 eV. The first transition at that point whose mean Kane energy is 1 eV or more lies 0.27 eV higher.", "Some polarisation reaches 1 per μm at 3.09 eV, and at 3.24 eV all of them do, a spread of 0.15 eV. By axis, it is first reached at 3.15 eV along a, 3.24 eV along b and 3.09 eV along c.", "Up to 10 eV, the mean ε₂, smoothed by 0.1 eV, has peaks of 9.5 at 4.8 eV and 9.4 at 7.1 eV.", "Sunlight (AM1.5G) offers 2.5 mA/cm² above the band gap of 2.88 eV, of which a film 500 nm thick on a mirror, with no reflection at its front, absorbs 1.5. With only the radiative loss of a perfect absorber with that gap, a film's efficiency would be 3.5%."]}, "run_times": {"this_property": ["HSE06 single point (60 atoms, 9 k-points): 83 s on 32 vCPUs (Intel Xeon).", "r²SCAN+rVV10 single point with independent-particle optics (60 atoms, 18 k-points, 720 bands, k·p interpolation between the k-points): 3.8 min on 16 vCPUs (Intel Xeon).", "r²SCAN+rVV10 single point with independent-particle optics (60 atoms, 18 k-points, 1 k-point for the optics, 295 empty bands): 2.6 min on 16 vCPUs (Intel Xeon).", "Together these used 2.4 vCPU-hours."]}}